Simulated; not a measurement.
{"formula": "Fe8Ge2B3", "space_group": "Pmmn", "property": "magnetic moments under pressure", "method": {"name": "r²SCAN, from cells of slightly less and more volume with the shape and atoms relaxed, at 0 K", "program": "dft", "known_error": "In our tests of r²SCAN on three strongly magnetic metals, the net moment's fall with pressure was within 12% of the measured one in two of them, but three times too small in YFe₂, and in 29 crystals whose d ln m/d ln V was 1 or more, another meta-GGA found no magnetic order in half, and typically differed by a factor of two in the rest."}, "notes": ["The remaining notes are on the crystal's structure and ground state.", "r²SCAN puts the magnetic metals Cr, Fe and Co too low in energy beside many of their compounds, so one that has been made can seem unstable, most of all where that element is among its competing phases.", "r²SCAN can give a metal moments that are too large, or that the real one lacks, and can choose the wrong order."], "structure": {"origin_choice": 2, "cell": {"a": 2.932, "b": 14.853, "c": 6.199}, "sites": [["Fe", "2a", 0.25, 0.25, 0.0797], ["Fe", "2b", 0.25, 0.75, 0.2892], ["Fe", "4e", 0.25, 0.0321, 0.2133], ["Fe", "4e", 0.25, 0.1106, 0.6349], ["Fe", "4e", 0.25, 0.6636, 0.6585], ["Ge", "4e", 0.25, 0.6197, 0.0387], ["B", "2a", 0.25, 0.25, 0.4706], ["B", "4e", 0.25, 0.5304, 0.5356]], "relaxed_in": "r²SCAN", "starting_structure": "a guess, made by putting other elements into another crystal's structure, and relaxing or resizing it with learned potentials"}, "values": {"log_moment_slope_with_log_volume": 0.92, "hydrostatic_bulk_modulus_GPa": 183}, "ground_state": {"method": "r²SCAN", "program": "dft", "energy_above_hull_meV_per_atom": 35, "magnetic_order": "ferromagnetic"}, "notes_on_the_results": {"notes": ["With 2% less and more volume (steps of 0.02 in ln V), and the shape and atoms relaxed, in the same magnetic order, the pressure changes by +3.92 and −3.38 GPa, which is a bulk modulus of 183 GPa. Each 1% of volume changes a by 0.36%, b by 0.23% and c by 0.41%.", "The integral of the spin density's size, which is 1.56 μB per atom, changes by −1.69% when squeezed and by +2.01% when stretched, so d ln m/d ln V is 0.92. The net moment changes by −0.267 and +0.348 μB per formula unit."]}, "run_times": {"this_property": ["r²SCAN relaxation in a fixed cell, 6 runs (26 atoms, 378 k-points, spin-polarised): from 69 s (3 steps) to 1.9 min (5 steps) on 16 vCPUs (AMD EPYC), summing to 8.6 min."]}}